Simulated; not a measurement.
{"fragment": "SiBr", "formula": "SiBr", "face": "Mo₅Si₃(110)", "about": "Part of a network of reactions for the thermal atomic layer deposition of Mo5Si3 on itself. The slab was cut from the crystal at rev-vdW-DF2's lattice (a = 9.661, c = 4.905 Å), and is 6.8 Å thick, with its lowest 39% of atoms held and Si outermost. In rev-vdW-DF2 it had the lowest surface energy of 18 endings of 3 low-index faces that aren't polar, each in its smallest cell, at chemical potentials midway between those of the film's equilibria with its two neighbouring solids. In rev-vdW-DF2's tests of this slab with Cl, CO and an adatom, a finer k-mesh than the energies' moved an energy of adsorption by up to 0.01 eV (0.7%), a wider cell (where the site was the same) by 0.010 eV (0.5%), and more held layers by 0.11 eV (5.8%), where the percentages are of those energies' mean size.", "method": "Plane-wave PAW DFT. rev-vdW-DF2 made the structures and vibrations, from starts that learned potentials proposed, and r²SCAN+rVV10, optB88-vdW and RPBE are single points on those structures. optB88-vdW is close kin to rev-vdW-DF2, so their agreement shows little, and RPBE has no dispersion, so it binds large fragments too weakly. A star marks what is adsorbed. Each fragment is alone in its cell on a clean face, where a film that grows is crowded and rough. Energies are electronic, with no zero-point energy unless they say so. The slab is Mo30Si24, with its lowest 21 atoms held, in a cell of 1.01 nm² by 22.5 Å, with a dipole correction. Its k-mesh is 2×2 shifted for structures and 3×3 for energies, which are extrapolated from a Gaussian smearing of 0.2 eV. Each energy had a search for lower electronic states. rev-vdW-DF2's also tested for a magnet, and the other methods have spin only where it found one. Free molecules and solids were relaxed in rev-vdW-DF2 too, in cells and meshes of their own, and each method has one cutoff for them and the slab. Atoms count as bonded within 1.22 times the sum of their covalent radii plus 0.1 Å, and hollows of different stacking aren't told apart. Wavenumbers are with the slab held still, so by the reduced mass the stretch of a bond to one of its atoms is too low, by up to about half where that atom is much the lighter.", "search": "The learned potential PET-MAD relaxed 40 starts, which were made by docking it at random sites. It then tried 16 changes to the lowest. Another learned potential relaxed 48 more starts. DFT relaxed 5 of the proposed structures.", "known_errors": ["Against 9 binding energies of H, O and small molecules on Ru, Rh and Ir, derived from measurements, the mean absolute error was 0.33 eV (29% of the mean size) in rev-vdW-DF2, 0.49 (43%) in r²SCAN+rVV10, 0.33 (29%) in optB88-vdW and 0.29 (25%) in RPBE. In rev-vdW-DF2, all of them were too strong. RPBE's error is mostly that of NH₃ and two alkanes, which it binds too weakly or not at all. In rev-vdW-DF2, 7 differences between them of over 0.2 eV (0.61 on average) were 25% off, and 100% had the right sign. So rev-vdW-DF2 missed our pass mark (0.2 eV and 25%, with differences under 50% off and 85% right in sign). Trends between faces are barely tested. No measured case had a halogen, a precursor or a large ligand, or was on Mo or a compound.", "A random 75 early fragments were searched again, about three times as hard and from another seed. In rev-vdW-DF2 that found a state over 0.1 eV lower (3% of a mean formation energy) in 6 of them, by at most 0.8 eV. The larger ones among them had had about 50 to 65 starts on PET-MAD, where later ones have 112."], "first_starts_that_became_something_else_on_PET-MAD": {"Br* + Si*": 15}, "formation_energy_eV": {"reaction": "SiH4(g) + HBr(g) → SiBr* + 2.5 H2(g)", "rev-vdW-DF2": -1.55, "r²SCAN+rVV10": -1.55, "optB88-vdW": -1.5, "RPBE": -1.02, "range": "0.53 eV, 38% of their mean size (0.05 eV without RPBE)", "signs": "agree"}, "in_rev-vdW-DF2": {"bonded": "Si to 2 Mo and 1 Si", "bonds_to_the_slab_Å": {"Si1–Mo(s)": [2.41, 2.41], "Si1–Si(s)": [2.64]}, "own_bonds_Å": {"Si1–Br2": 2.23}, "bader_charge_e": -0.1, "bader_charges_e": {"Si1": 0.53, "Br2": -0.63}, "work_function_eV": {"clean": 4.92, "with_it": 4.91}, "d_band_centre_of_the_bonded_atoms_when_clean_eV": -0.32, "largest_move_of_a_slab_atom_Å": 0.17, "wavenumbers_cm-1": "27 38 117 160 262 506", "poses_and_their_eV_above_it_on_the_structures_mesh": [["Si to 2 Mo and 1 Si", 0.0], ["Si to 1 Mo and 2 Si", 0.37], ["Si to 3 Mo and 3 Si", 0.57]], "structure_Å": "Si1 0.00 0.00 0.95; Br2 -0.70 0.65 2.97; Si(s) -1.37 1.28 -0.91; Mo(s) 1.44 0.63 -0.87; Mo(s) -0.53 -1.49 -0.87"}, "run_times": ["a search for a fragment's poses with the learned potential PET-MAD (56 atoms): 103 s on 16 vCPUs (Intel Xeon).", "relaxations with a learned potential, and not DFT (56 atoms): 6 s on one shared H100.", "rev-vdW-DF2 relaxation of a slab, 6 runs (54 to 56 atoms): 20 to 68 s each on 16 vCPUs (AMD EPYC, Intel Xeon).", "rev-vdW-DF2 single point on a slab, with a search for lower electronic states, 3 runs (54 to 56 atoms): 14 to 130 s each on 16 vCPUs (AMD EPYC, Intel Xeon).", "r²SCAN+rVV10 single point on a slab, with a search for lower electronic states, 2 runs (54 to 56 atoms): 105 to 121 s each on 16 vCPUs (Intel Xeon).", "optB88-vdW single point on a slab, with a search for lower electronic states, 2 runs (54 to 56 atoms): 19 to 29 s each on 16 vCPUs (AMD EPYC).", "RPBE single point on a slab, with a search for lower electronic states, 2 runs (54 to 56 atoms): 16 to 30 s each on 16 vCPUs (AMD EPYC).", "rev-vdW-DF2 force constants of an adsorbate by finite differences in the DFT code (56 atoms): 98 s on 16 vCPUs (AMD EPYC)."]}